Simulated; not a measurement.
{"formula": "CaCuN", "space_group": "Cmcm", "property": "orbital make-up of the electronic states", "method": {"name": "r²SCAN, with Löwdin's projections of the states", "program": "our DFT code", "known_error": "In our tests on 61 crystals, our DFT code and VASP agreed within 0.05 eV on a centre and 1 point on a share nine times in ten, but another choice of orbitals often changes a share by 10 to 60% of itself, and typically moves a centre by 0.1 eV, or by 0.3 for an early metal's d and 0.7 for a metal's p."}, "notes": ["Our DFT code projects the states on free atoms' orbitals, made orthogonal by Löwdin's method, and our own script averages over energy, so counts and shares are approximate.", "A shell's centre is the mean energy of the middle 80% of its filled states, over all its element's atoms, and its marks are the means around their 10% and 90% points. Its count includes its share of the bonds, so a formally empty shell has one too.", "What a shell has below the lowest energy that is counted, as in the 2s bands of N, O and F, is left out, so its count can be short.", "Energies are from the valence-band top, and states are counted down to −12 eV. A shell may have gaps between its marks, so its centre is a mean and needn't be a level. Weight in a distant band can pull a mark far out, and the centre too.", "The shares of the highest filled and the lowest empty state are means over any states that are degenerate with them. Those within 0.3 eV can differ, since a flatter band nearby can outweigh that state.", "The rest of the states lies in shells that aren't named, such as most elements' outer s, or in no orbital, as between the atoms. Most metals' empty p shells aren't projected on, so their neighbours' counts and shares take in part of that weight.", "The empty d shell of Ca is projected on for the shares, and not for the counts.", "The d shell of Ca is wide enough to take in part of the neighbours' states, so its weight in the filled states can be too high."], "values": {"filled_shells": {"Cu 3d": {"electrons_per_atom": 9.6, "centre_eV": -3.08, "lower_mark_eV": -4.7, "upper_mark_eV": -1.5}, "N 2p": {"electrons_per_atom": 4.7, "centre_eV": -3.03, "lower_mark_eV": -5.1, "upper_mark_eV": -0.8}}, "shares_within_0.3_eV_of_the_valence_band_top_percent": {"Cu 3d": 44, "N 2p": 42, "Ca 3d": 8, "the rest": 6}, "shares_within_0.3_eV_of_the_conduction_band_bottom_percent": {"Ca 3d": 45, "N 2p": 14, "Cu 3d": 3, "the rest": 37}, "shares_of_the_highest_filled_state_percent": {"N 2p": 63, "Cu 3d": 30, "Ca 3d": 6, "the rest": 2}, "shares_of_the_lowest_empty_state_percent": {"Ca 3d": 63, "the rest": 37}}, "structure": {"cell": {"a": 4.732, "b": 9.296, "c": 4.643}, "sites": [["Ca", "4c", 0, 0.2907, 0.25], ["Cu", "4a", 0, 0, 0], ["N", "4c", 0, 0.8411, 0.25]], "relaxed_in": "r²SCAN", "starting_structure": "a calculated one from the Open Quantum Materials Database"}, "ground_state": {"method": "r²SCAN", "program": "our DFT code", "energy_above_hull_meV_per_atom": 78, "magnetic_order": "none"}, "notes_on_the_results": {"notes": ["The remaining notes are on the crystal's structure and ground state.", "The crystal's relaxation began in space group Cmc2_1 with 6 atoms in the primitive cell, and ended within 0.03 Å of the higher symmetry of space group Cmcm.", "The crystal lies 78 meV per atom above another structure of this formula, one from Alexandria in space group P4_2/mmc.", "At its size, the gap in r²SCAN is typically 20 to 40% too narrow, by our tests, and can be under half the real one."]}, "run_times": {"this_property": ["Our DFT code, r²SCAN single point with density of states, 2 runs (6 atoms, 7×7×7 k-mesh, 2,028-point k-mesh for the density of states): 18 to 24 s each on 16 vCPUs (Intel Xeon).", "Of these, the runs added for the analysis of the shells (methods run: r²SCAN) used 4.8 vCPU-minutes.", "Of these, the runs added for the analysis of the band edges (methods run: r²SCAN) used 6.4 vCPU-minutes.", "A calculation may also rest on runs that weren't added for it."]}}